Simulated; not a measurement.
{"formula": "C15H14N2O4", "space_group": "C2/c", "property": "electric field gradients and quadrupole couplings", "method": {"name": "r²SCAN+rVV10", "program": "dft", "known_error": "In our tests on 74 crystals, 83 quadrupole couplings of various elements lay typically 10% from the measured ones, and within 25% four times in five, though small ones can be far off."}, "notes": ["The gradients are for atoms at rest. Vzz is the tensor's principal value of largest size. A coupling is the size of eQVzz/h, for the isotope's tabulated quadrupole moment Q (Stone, IAEA, INDC(NDS)-0833, 2021). A site's number counts its element's sites in the structure's order.", "Our tests had no ²H, and no ¹⁴N in a molecule. Where water or a CH₃, NH₃ or NH₄ group turns, a measured coupling is an average, and can be far smaller.", "The remaining notes are on the crystal's structure and ground state.", "In a crystal of molecules, the gap in r²SCAN+rVV10 was typically 35 to 45% narrower than by G₀W₀ in our tests."], "caution": "Some of these results are doubtful; see the notes after them.", "structure": {"cell": {"a": 22.305, "b": 4.879, "c": 11.774, "beta": 97.55}, "sites": [["C", "4e", 0, 0.0798, 0.25], ["C", "8f", 0.0141, 0.0858, 0.8583], ["C", "8f", 0.0846, 0.4131, 0.9395], ["C", "8f", 0.1319, 0.3856, 0.4178], ["C", "8f", 0.1511, 0.1938, 0.5022], ["C", "8f", 0.1575, 0.3796, 0.316], ["C", "8f", 0.1943, 0.0027, 0.481], ["C", "8f", 0.2014, 0.1839, 0.3041], ["H", "8f", 0.0242, 0.2106, 0.6238], ["H", "8f", 0.0273, 0.0472, 0.4315], ["H", "8f", 0.038, 0.2131, 0.2377], ["H", "8f", 0.1319, 0.1917, 0.5821], ["H", "8f", 0.1437, 0.5235, 0.2477], ["H", "8f", 0.2098, 0.1533, 0.044], ["H", "8f", 0.2236, 0.1803, 0.2273], ["O", "8f", 0.0636, 0.2713, 0.8456], ["O", "8f", 0.0669, 0.384, 0.032], ["N", "8f", 0.2195, -0.0029, 0.3842]], "relaxed_in": "r²SCAN+rVV10", "starting_structure": "a measured one from the Crystallography Open Database"}, "values": {"sites": {"C1": {"Vzz_1e21_V_per_m2": 0.77, "asymmetry": 0.93}, "C2": {"Vzz_1e21_V_per_m2": 5.1, "asymmetry": 0.09}, "C3": {"Vzz_1e21_V_per_m2": -3.25, "asymmetry": 0.97}, "C4": {"Vzz_1e21_V_per_m2": 2.77, "asymmetry": 0.6}, "C5": {"Vzz_1e21_V_per_m2": 3.19, "asymmetry": 0.14}, "C6": {"Vzz_1e21_V_per_m2": 3.28, "asymmetry": 0.13}, "C7": {"Vzz_1e21_V_per_m2": 3.14, "asymmetry": 0.62}, "C8": {"Vzz_1e21_V_per_m2": 3.16, "asymmetry": 0.6}, "H1": {"Vzz_1e21_V_per_m2": 2.64, "asymmetry": 0.08, "isotope": "2H", "quadrupole_coupling_size_MHz": 0.182, "highest_NQR_line_MHz": 0.14}, "H2": {"Vzz_1e21_V_per_m2": 2.73, "asymmetry": 0.06, "isotope": "2H", "quadrupole_coupling_size_MHz": 0.189, "highest_NQR_line_MHz": 0.144}, "H3": {"Vzz_1e21_V_per_m2": 2.71, "asymmetry": 0.04, "isotope": "2H", "quadrupole_coupling_size_MHz": 0.187, "highest_NQR_line_MHz": 0.142}, "H4": {"Vzz_1e21_V_per_m2": 2.89, "asymmetry": 0.04, "isotope": "2H", "quadrupole_coupling_size_MHz": 0.199, "highest_NQR_line_MHz": 0.152}, "H5": {"Vzz_1e21_V_per_m2": 2.9, "asymmetry": 0.05, "isotope": "2H", "quadrupole_coupling_size_MHz": 0.201, "highest_NQR_line_MHz": 0.153}, "H6": {"Vzz_1e21_V_per_m2": 2.67, "asymmetry": 0.08, "isotope": "2H", "quadrupole_coupling_size_MHz": 0.184, "highest_NQR_line_MHz": 0.142}, "H7": {"Vzz_1e21_V_per_m2": 2.72, "asymmetry": 0.07, "isotope": "2H", "quadrupole_coupling_size_MHz": 0.188, "highest_NQR_line_MHz": 0.144}, "O1": {"Vzz_1e21_V_per_m2": 14.9, "asymmetry": 0.35, "isotope": "17O", "quadrupole_coupling_size_MHz": 9.24, "highest_NQR_line_MHz": 2.71}, "O2": {"Vzz_1e21_V_per_m2": -15.0, "asymmetry": 0.02, "isotope": "17O", "quadrupole_coupling_size_MHz": 9.29, "highest_NQR_line_MHz": 2.79}, "N": {"Vzz_1e21_V_per_m2": -10.1, "asymmetry": 0.4, "Vzz_axis": "at 59° to its shortest bond (to C)", "isotope": "14N", "quadrupole_coupling_size_MHz": 5.0, "highest_NQR_line_MHz": 4.25}}}, "ground_state": {"method": "r²SCAN+rVV10", "program": "dft", "energy_above_hull_meV_per_atom": 228, "magnetic_order": "none"}, "notes_on_the_results": {"notes": ["By Löwdin's projections, N's p orbital along the axis of Vzz holds 1.62 electrons, and the two across it 1.13 each on average. These counts move charge from anions to cations, so they compare only between sites with like neighbours, and to about 0.03 electron. In our tests such counts followed large changes of a gradient, but not always those of about 10%.", "Where the asymmetry is near 1, Vzz's sign and axis say little.", "The remaining notes are on the crystal's structure and ground state.", "Its volume ends 6% smaller than in the measured structure from which it began. The calculation leaves out thermal and zero-point expansion."]}, "run_times": {"this_property": ["r²SCAN+rVV10 single point with electric field gradients (70 atoms, 80 k-points): 28 s on 16 vCPUs (Intel Xeon).", "r²SCAN+rVV10 single point (70 atoms, 80 k-points): 60 s on 16 vCPUs (Intel Xeon).", "Together these used 23 vCPU-minutes."]}}